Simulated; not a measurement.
{"formula": "V2BrCl3", "space_group": "C2/m", "property": "orbital make-up of the electronic states", "method": {"name": "r²SCAN+U+rVV10 (U = 1 eV on V), with Löwdin's projections of the states", "program": "our DFT code", "known_error": "In our tests on eleven compounds of Cr to Ni, VASP's U, which acts on other orbitals than our DFT code's, gave the d states 1 to 9 points more of the valence edge, in one made the lowest empty state another band's, and moved the d states' centre up by up to 0.4 eV and the anion's p down by up to 0.6 in the five where those were compared, while another choice of orbitals often changes a share by 10 to 60% of itself."}, "notes": ["Our DFT code projects the states on free atoms' orbitals, made orthogonal by Löwdin's method, and our own script averages over energy, so counts and shares are approximate.", "A shell's centre is the mean energy of the middle 80% of its filled states, over all its element's atoms, and its marks are the means around their 10% and 90% points. Its count includes its share of the bonds, so a formally empty shell has one too.", "Energies are from the valence-band top, and states are counted down to −17 eV. A shell may have gaps between its marks, so its centre is a mean and needn't be a level. Weight in a distant band can pull a mark far out, and the centre too.", "The U lowers the filled states of the shell that it acts on and raises the empty ones, so these figures depend on its size.", "The shares of the highest filled and the lowest empty state are means over any states that are degenerate with them. Those within 0.3 eV can differ, since a flatter band nearby can outweigh that state.", "The rest of the states lies in shells that aren't named, such as most elements' outer s, or in no orbital, as between the atoms. Most metals' empty p shells aren't projected on, so their neighbours' counts and shares take in part of that weight.", "These states are calculated without spin–orbit coupling, which would split Br 4p.", "The remaining notes are on the crystal's structure and ground state.", "A non-collinear magnetic order, of which none was calculated, may be lower.", "In our tests on five chlorides and bromides, the gap in r²SCAN with a U was up to 1.5 eV too narrow.", "r²SCAN+U+rVV10 can choose the wrong magnetic order, or give one to a crystal that really has none."], "values": {"filled_shells": {"V 3d": {"electrons_per_atom": 3.7, "centre_eV": -1.02, "lower_mark_eV": -4.4, "upper_mark_eV": -0.1}, "Br 4p": {"electrons_per_atom": 5.4, "centre_eV": -3.35, "lower_mark_eV": -5.0, "upper_mark_eV": -2.3}, "Cl 3p": {"electrons_per_atom": 5.5, "centre_eV": -4.06, "lower_mark_eV": -5.3, "upper_mark_eV": -2.9}}, "shares_within_0.3_eV_of_the_valence_band_top_percent": {"V 3d": 88, "Cl 3p": 8, "Br 4p": 3, "the rest": 1}, "shares_within_0.3_eV_of_the_conduction_band_bottom_percent": {"V 3d": 81, "Cl 3p": 9, "Br 4p": 4, "the rest": 6}, "shares_of_the_highest_filled_state_percent": {"V 3d": 83, "Cl 3p": 11, "Br 4p": 5, "the rest": 1}, "shares_of_the_lowest_empty_state_percent": {"V 3d": 82, "Cl 3p": 6, "Br 4p": 5, "the rest": 7}}, "structure": {"cell": {"a": 15.689, "b": 3.677, "c": 12.417, "beta": 130.02}, "sites": [["V", "4i", 0.2488, 0, 0.1235], ["V", "4i", 0.2498, 0, 0.6223], ["Br", "4i", 0.12, 0, 0.1896], ["Cl", "4i", 0.1376, 0, 0.7013], ["Cl", "4i", 0.3657, 0, 0.5488], ["Cl", "4i", 0.3644, 0, 0.0518]], "relaxed_in": "r²SCAN+U+rVV10 (U = 1 eV on V)", "starting_structure": "a calculated one from the Alexandria database"}, "ground_state": {"method": "r²SCAN+U+rVV10", "program": "our DFT code", "energy_above_hull_meV_per_atom": 7, "magnetic_order": "antiferromagnetic"}, "run_times": {"this_property": ["Our DFT code, r²SCAN+U+rVV10 single point with density of states (12 atoms, 7×7×7 k-mesh, 16×16×16 k-mesh for the density of states, spin-polarised): 13 min on 16 vCPUs (Intel Xeon)."]}}